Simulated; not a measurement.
{"formula": "Sc4PtGeO", "space_group": "Cmcm", "property": "Bader charges", "method": {"name": "r²SCAN, with Bader's analysis of the density", "program": "our DFT code", "known_error": "In our tests on over 100 crystals, our DFT code's and VASP's mean charges of an element differed by 0.01 e in the median, and by about 0.3 e at most, in perchlorates, where our DFT code's match a calculation with all the electrons."}, "notes": ["A Bader charge is not an oxidation state: in a salt it's usually smaller, and in an alloy it also counts how the atoms share the space.", "Our own script averages the atoms' charges, and gives any maximum of the density on a bond between two like atoms of a non-metal or metalloid to those atoms.", "Electrons between the atoms, as in an electride, count as an atom's unless the density has a maximum there.", "The values leave out spin–orbit coupling."], "values": {"mean_charges_e": {"Sc": 1.58, "Pt": -2.68, "Ge": -2.13, "O": -1.51}, "mean_basin_volumes_Å3": {"Sc": 11.3, "Pt": 35.6, "Ge": 32.8, "O": 11.6}}, "structure": {"cell": {"a": 6.023, "b": 13.904, "c": 5.982}, "sites": [["Sc", "4c", 0, 0.0675, 0.25], ["Sc", "4c", 0, 0.4199, 0.25], ["Sc", "8d", 0.25, 0.25, 0], ["Pt", "4c", 0, 0.8831, 0.25], ["Ge", "4c", 0, 0.6155, 0.25], ["O", "4c", 0, 0.2542, 0.25]], "relaxed_in": "r²SCAN", "starting_structure": "a calculated one from the Alexandria database"}, "ground_state": {"method": "r²SCAN", "program": "our DFT code", "energy_above_hull_meV_per_atom": 84, "magnetic_order": "none"}, "run_times": {"this_property": ["Our DFT code, r²SCAN single point with Bader charges (14 atoms, 420 k-points): 34 s on 16 vCPUs (Intel Xeon)."]}}